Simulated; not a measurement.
{"material": "amorphous C₆₁H₃₉ at 1.629 g/cm³", "nominal_atomic_percent": {"C": 61.0, "H": 39.0}, "how_its_cells_were_made": "Learned potentials (NEPs) cooled 6 melts of about 138 atoms (starting temperature 4000 K) at 8.8 to 140 K/ps, at the stated density. Of several coolings of each, the amorphous one of lowest energy was annealed by the learned potential PET-MAD. The amorphous ones were 6 from NEP89. VASP, in r²SCAN+rVV10 without spin, then relaxed each glass's atoms at 0 K. Springs hindered gas molecules from forming while it was hot. The density is an input. So fast a quench leaves far more dangling bonds than a real film has, and the composition may really crystallise or unmix.", "remarks": ["Some of these results are doubtful; see the notes after them."], "cell": "Number 3 of 5. One cell's values scatter about the glass's.", "atoms_in_the_cell": {"C": 84, "H": 54}, "structure": {"method": "A learned potential's quench, last relaxed in r²SCAN+rVV10 by our DFT code.", "cubic_cell_side_angstrom": 10.272, "positions_angstrom": {"C": [[4.23, 1.86, 8.86], [5.16, 7.18, 5.44], [1.08, 1.96, 9.73], [8.2, 4.68, 7.16], [6.73, 7.06, 3.04], [1.98, 0.57, 1.8], [10.21, 1.2, 5.08], [3.41, 2.67, 2.23], [0.35, 0.5, 7.3], [1.7, 2.64, 0.56], [3.79, 8.14, 9.37], [8.28, 4.68, 0.6], [1.25, 7.96, 1.89], [0.05, 7.75, 7.57], [0.43, 8.67, 8.63], [1.13, 8.15, 3.24], [9.53, 5.85, 5.51], [5.0, 8.23, 4.4], [3.21, 9.73, 5.75], [9.26, 1.17, 7.47], [1.28, 3.11, 4.23], [9.09, 5.72, 6.91], [6.55, 0.96, 1.45], [1.36, 10.14, 0.63], [7.15, 8.53, 6.13], [7.86, 8.27, 4.82], [6.22, 2.74, 7.65], [5.95, 9.0, 8.66], [0.33, 8.15, 9.97], [9.5, 6.61, 7.89], [0.73, 3.04, 8.74], [6.37, 7.08, 0.66], [2.21, 3.08, 5.35], [8.06, 0.89, 4.05], [2.75, 4.73, 1.14], [6.02, 7.85, 6.47], [8.0, 1.2, 1.52], [1.01, 0.57, 9.69], [3.69, 6.38, 7.4], [3.36, 5.34, 5.06], [0.25, 2.19, 4.1], [0.71, 10.04, 8.5], [8.87, 0.74, 5.17], [2.36, 1.98, 1.59], [4.5, 1.91, 2.68], [4.28, 7.48, 8.15], [7.62, 3.96, 6.06], [3.79, 6.61, 5.88], [8.29, 5.8, 4.63], [5.02, 8.95, 9.86], [4.36, 9.56, 4.77], [2.16, 0.23, 5.41], [1.04, 8.82, 0.77], [9.68, 2.27, 2.96], [5.23, 8.71, 2.01], [5.66, 8.05, 3.18], [2.61, 4.39, 5.96], [5.57, 1.52, 2.16], [7.65, 6.95, 4.1], [6.68, 2.97, 6.35], [0.53, 7.86, 6.28], [1.93, 3.99, 0.29], [5.43, 8.07, 7.73], [7.6, 9.61, 6.98], [8.56, 1.5, 2.87], [4.49, 4.59, 4.36], [6.93, 6.46, 1.76], [7.74, 5.25, 1.68], [7.79, 4.4, 8.49], [5.05, 1.89, 7.81], [7.03, 9.73, 8.32], [6.81, 3.42, 8.72], [9.79, 7.08, 10.25], [9.16, 6.31, 9.24], [4.55, 4.83, 2.86], [1.51, 4.29, 9.17], [3.5, 4.09, 2.11], [8.38, 5.18, 9.52], [0.88, 0.62, 6.03], [8.47, 0.33, 6.52], [5.6, 8.25, 0.78], [0.22, 6.96, 5.25], [0.7, 7.02, 3.97], [7.65, 4.57, 4.77]], "H": [[3.3, 9.29, 6.74], [1.2, 0.58, 2.59], [7.03, 0.54, 4.06], [8.5, 0.28, 1.18], [5.43, 4.83, 4.83], [4.82, 1.25, 6.96], [6.25, 0.23, 0.72], [9.61, 6.81, 1.0], [6.9, 4.23, 4.07], [6.47, 3.25, 9.74], [1.11, 9.12, 3.72], [7.88, 4.7, 2.59], [2.93, 5.79, 0.96], [4.7, 9.95, 10.16], [3.04, 7.37, 5.66], [9.93, 3.25, 8.81], [4.4, 3.52, 4.52], [3.26, 4.12, 6.8], [3.37, 1.21, 8.86], [6.19, 2.46, 5.52], [5.51, 4.49, 2.47], [3.41, 7.46, 10.14], [4.46, 5.89, 2.63], [1.25, 8.63, 6.05], [2.65, 6.23, 7.69], [1.8, 2.46, 6.15], [1.72, 4.87, 6.39], [8.73, 3.7, 0.75], [0.51, 6.14, 3.36], [10.05, 4.91, 5.24], [2.42, 4.37, 8.58], [5.21, 10.12, 5.21], [2.96, 8.8, 9.12], [5.75, 6.38, 5.01], [6.56, 6.68, 9.94], [0.93, 2.77, 7.71], [4.13, 10.14, 3.88], [2.79, 10.24, 2.23], [0.96, 5.22, 9.04], [10.0, 2.89, 2.13], [8.94, 1.12, 8.5], [4.54, 9.53, 2.08], [1.23, 6.92, 1.62], [8.92, 8.4, 5.01], [8.33, 1.95, 0.8], [4.38, 2.49, 9.74], [9.27, 2.2, 7.13], [3.11, 2.51, 5.06], [7.61, 9.04, 4.1], [2.22, 0.63, 4.41], [1.33, 3.92, 3.51], [2.67, 5.7, 4.28], [4.25, 5.47, 7.69], [7.39, 0.24, 8.98]]}}, "density": {"method": "It's an input.", "g_per_cm3": 1.63}, "pressure": {"method": "The static pressure at that density, in r²SCAN+rVV10 by our DFT code.", "known_error": "It was within 1.5 GPa of VASP's in 19 films. It depends on the quench, and isn't a prediction of a deposited film's stress.", "gpa": 3.5}, "thermal_conductivity": {"method": "Calculated by the harmonic theory of Allen and Feldman, in r²SCAN+rVV10 without spin, by our plane-wave PAW DFT code. That relaxed the cell's atoms again at its volume, to 0.003 eV/Å, and found its force constants by perturbation theory, at 500 eV and the k-point (¼, ¼, ¼). They were interpolated to 4×4×4 wavevectors. The long-ranged forces of the Born charges are left out in this cell, where the filled and empty levels at that k-point, which may be a defect's, lie within 0.5 eV, and the levels there are smeared by 0.05 eV. A mode's diffusivity sums its couplings to the others by the heat flux, and we gave that sum's delta function a Gaussian's standard deviation of 2.5 meV, which is four spacings of the lower half of the modes. The modes have Bose–Einstein statistics, and the structure is frozen at every temperature. Anharmonicity, the long free paths of sound waves, any electrons' heat and a film's interfaces are left out.", "known_error": "It failed its check, and can read far too low. For 17 films of silicon nitride, silicon and carbon at room temperature, it gave a median 0.7 of the measured value, and 0.4 to 1.0 for eight in ten. It told them apart no better than one constant does. Hydrogenated silicon came out at a third of the measured value, and a bulk diamond-like carbon at under a tenth. Three carbon films read 0.8 to 1.5 at room temperature, and 0.4 to 0.9 at 100 K.", "at_300_k_w_per_m_k": 0.764, "along_x_y_and_z_at_300_k_w_per_m_k": [0.621, 0.574, 1.1], "by_temperature_w_per_m_k": {"100 K": 0.315, "150 K": 0.459, "200 K": 0.58, "250 K": 0.68, "300 K": 0.764, "400 K": 0.893, "500 K": 0.983, "600 K": 1.05}}, "notes_on_the_results": {"remarks": ["At this density 1 of the 6 melts ended with a large hole, or with no network that runs through the cell in all three directions, and is left out.", "The cells together hold free molecules, which a real film might lose: 1 C4H8, 1 CH4."]}, "run_times": ["r²SCAN+rVV10 relaxation, perturbation theory and Allen–Feldman sums in our DFT code (138 atoms): 700 s on 16 vCPUs (AMD EPYC)."]}